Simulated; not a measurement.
{"formula": "FeAmTeO6", "space_group": "P-31c", "property": "magnetic ordering temperature, exchange couplings and magnons", "method": {"name": "r²SCAN linear response, with a classical Monte Carlo", "program": "The DFT code and UppASD 6.0.2", "known_error": "On insulators it came within a fifth of the measured ordering temperature for 10 of 16 in our first test, but within a quarter for only 3 of 11 in a second, where it gave 0.5 to 5 times the measured one."}, "notes": ["The spins are turned slightly, with all the electrons free to relax, and the energy is mapped on E = −Σ J e·e over pairs of unit vectors, so a positive J favours parallel spins.", "The response is on a k-mesh of 64 points, with 372 empty bands and a smearing of 0.05 eV.", "The response leaves out the U with which the crystal was relaxed.", "The Curie–Weiss temperature is much rougher than an ordering temperature, and can have the wrong sign where couplings compete.", "For Cr, Mn, Fe and Ni, r²SCAN's couplings are about 1.1 to 1.7 times too strong (judging by Alaei et al., arXiv:2504.15764). Classical spins order too low, which partly hides that in the temperature.", "The remaining notes are on the crystal's structure and ground state.", "Nearly all the compounds of Am from which the hull is built are copies of like elements' compounds, so a missing competing phase is likelier than usual.", "A partly filled 5f shell has several states in r²SCAN, and a calculation can end in one that is up to 0.1 eV per atom above the lowest, with another gap and another ranking of the magnetic orders. In our tests against measurement, r²SCAN bound trivalent americium too weakly, by about 0.8 eV for each Am atom, and tetravalent by 0.4. So it can make americium divalent where it really isn't.", "The ground state's moments on americium are the spins alone, without the orbital moments that spin–orbit coupling brings. In trivalent americium, the usual kind, the orbital moment cancels the spin, so americium may really have no moment.", "r²SCAN puts the filled 5f levels of americium too high and the empty ones too low, so the real gap may be much wider than r²SCAN's, as it was by 1.5 to 2 eV in our tests of three dioxides.", "The ground state's two gaps alone don't show whether spin–orbit coupling has inverted the bands.", "With spin–orbit coupling a gap in r²SCAN+U is usually too narrow, unless the bands are inverted, so it needn't be nearer the real one than the gap without.", "r²SCAN+U can choose the wrong magnetic order, or give one to a crystal that really has none."], "caution": "Some of these results are doubtful; see the notes after them.", "structure": {"cell": {"a": 5.2, "c": 10.088}, "sites": [["Fe", "2c", "1/3", "2/3", 0.25], ["Am", "2b", 0, 0, 0], ["Te", "2d", "2/3", "1/3", 0.25], ["O", "12i", 0.0142, 0.3739, 0.6426]], "relaxed_in": "r²SCAN+U (U = 2.5 eV on Fe)", "starting_structure": "a guess, made by putting other elements into another crystal's structure, with its cell estimated from like compounds, by learned potentials and a fit to DFT's volumes"}, "values": {"curie_temperature_K": null}, "ground_state": {"method": "r²SCAN+U", "program": "dft", "energy_above_hull_meV_per_atom": 0, "magnetic_order": "ferrimagnetic"}, "notes_on_the_results": {"notes": ["Because of the f moments of Am, none of the figures below is given as a value.", "In this calculation it is an insulator. Its spins are Fe 4.90 and Am 5.93 μB, with what they induce around them. The moment on O (0.12 μB) counts as induced, and not as a spin. Spin–orbit coupling is left out, and the functional describes the f moments of Am badly, so what follows may be far from the truth.", "The chief couplings in meV, each with the first atom's number of such neighbours and how their spins lie: Fe–Am −7.95 (2 at 3.92 Å, opposed), −3.95 (2 at 3.92 Å, opposed), −0.07 (2 at 3.92 Å, opposed), +0.27 (2 at 6.51 Å, opposed), −0.10 (4 at 6.51 Å, opposed); Fe–Fe −0.68 (2 at 5.20 Å, parallel), −0.47 (4 at 5.20 Å, parallel); Am–Am +0.48 (4 at 7.24 Å, parallel), +0.32 (2 at 7.24 Å, parallel), −0.01 (6 at 7.24 Å, parallel).", "All of one atom's couplings add up to: Fe +19.6, Am +26.7 meV. In such a sum each counts as positive where it favours this order. The model fades them out between 7 and 14 Å, and each sum is of the faded ones, though the chief couplings are given whole. Pairs that the crystal's symmetry relates have different couplings in this order, which no Heisenberg model on a rigid lattice would give. One cause may be that the order strains the cell, so that the pairs' lengths differ from those listed by up to 0.03 Å. The couplings are therefore averaged for all but the magnons, and then add up to: Fe +19.6, Am +26.7 meV. In the model, parallel spins lie 24 meV per spin above this order, with the structure held.", "In the model this order is stable against every small turn, so no spiral, canting or other order lies lower.", "In a classical Monte Carlo (UppASD) it orders at 64 K, against 91 K in mean field. The Curie–Weiss temperature is −90 K for these classical spins. In a ferrimagnet the Curie–Weiss temperature describes only the susceptibility far above the transition, and says little about the transition itself.", "Magnons, by UppASD's linear spin-wave theory without anisotropy: their band is 9.8 meV wide, and some spins twist almost freely, at least in one direction, so no stiffness is given for the long waves.", "In our tests this response put near neighbours' couplings up to about 4 meV too far in favour of the order that it started from. With couplings as weak as these, that can decide whether the order is stable, and raise its temperature and its magnons' energies and speeds.", "With the same couplings, quantum spins that all had one S would have mean-field and Curie–Weiss temperatures (S + 1)/S times as large as these classical ones. But the model's moments differ in size, and if the real spins do too, no such factor holds.", "The remaining notes are on the crystal's structure and ground state.", "A distortion to a lower symmetry strains the crystal by up to 0.6% and shifts atoms by up to 0.04 Å, which is averaged out in the structure that is given."]}, "run_times": {"this_property": ["r²SCAN single point (36 atoms, 45 k-points, spin-polarised, light settings): 2.1 min on 16 vCPUs (Intel Xeon).", "r²SCAN single point with exchange couplings (36 atoms, 64 k-points, spin-polarised): 75 min on 16 vCPUs (Intel Xeon).", "UppASD, classical Heisenberg Monte Carlo temperature scan with the model's ground state and spin waves (8 spins and 800 couplings per cell, supercells of some thousands of spins): 20 s on 16 vCPUs (AMD EPYC).", "Together these used 21 vCPU-hours."]}}